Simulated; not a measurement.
{"formula": "GeNb3(PO4)6", "space_group": "R3", "property": "band gap and magnetic moments under pressure", "method": {"name": "r²SCAN, from cells of slightly less and more volume with the shape and atoms relaxed, at 0 K", "program": "dft", "known_error": "In our tests of r²SCAN on nine mostly stiff crystals without moments, the gap's dE/d ln V was on average 1.0 eV from the measured one and its dE/dP 7 meV per GPa, though a soft crystal's error per GPa can be many times that, and those tests say nothing of a magnet's slopes."}, "notes": ["The remaining notes are on the crystal's structure and ground state.", "r²SCAN can choose the wrong magnetic order, or give one to a crystal that really has none."], "caution": "The crystal's structure or ground state is in some doubt; see the notes after the results.", "values": {"gap_slope_with_pressure_meV_per_GPa": 45.7, "gap_slope_with_log_volume_eV": -2.79, "least_direct_gap_slope_with_log_volume_eV": -2.82, "log_moment_slope_with_log_volume": null, "hydrostatic_bulk_modulus_GPa": 61.1}, "structure": {"cell": {"a": 8.596, "c": 21.894}, "sites": [["Ge", "3a", 0, 0, -0.0011], ["Nb", "3a", 0, 0, 0.2159], ["Nb", "3a", 0, 0, 0.4968], ["Nb", "3a", 0, 0, 0.7125], ["P", "9b", 0.0088, 0.2797, 0.1017], ["P", "9b", 0.0162, 0.7171, 0.6063], ["O", "9b", -0.0038, 0.8069, 0.2637], ["O", "9b", 0.0489, 0.2173, 0.7607], ["O", "9b", 0.0299, 0.8255, 0.5487], ["O", "9b", 0.0571, 0.2018, 0.0472], ["O", "9b", 0.1604, 0.7018, 0.3275], ["O", "9b", 0.164, 0.4719, 0.1101], ["O", "9b", 0.1565, 0.4816, 0.8275], ["O", "9b", 0.1934, 0.7216, 0.6146]], "relaxed_in": "r²SCAN", "starting_structure": "a guess, made by putting other elements into another crystal's structure, and relaxing or resizing it with learned potentials"}, "ground_state": {"method": "r²SCAN", "program": "dft", "energy_above_hull_meV_per_atom": 1, "band_gap_eV": 0.12, "magnetic_order": "ferromagnetic"}, "notes_on_the_results": {"notes": ["With 1% less and more volume (steps of 0.01 in ln V), and the shape and atoms relaxed, in the same magnetic order, the pressure changes by +0.59 and −0.63 GPa, which is a bulk modulus of 61.1 GPa. Each 1% of volume changes a by 0.20% and c by 0.61%.", "The r²SCAN gap changes by +26 meV when squeezed and by −30 meV when stretched, so dE/d ln V is −2.79 eV and dE/dP is 45.7 meV per GPa.", "The least direct gap changes by +26 meV when squeezed and by −30 meV when stretched, so its dE/d ln V is −2.82 eV and its dE/dP is 46.2 meV per GPa.", "The moments are too weak for a slope, at 0.033 μB per atom. From the squeezed cell to the stretched one, the integral of the spin density's size is 0.033, 0.033 and 0.033 μB per atom.", "The remaining notes are on the crystal's structure and ground state.", "Without a U, the gap in r²SCAN of a compound with moments on an open d shell can be several times too narrow."]}, "run_times": {"this_property": ["r²SCAN relaxation in a fixed cell, 7 runs (34 atoms, 98 k-points, spin-polarised): from 78 s (5 steps) to 2.4 min (9 steps) on 16 vCPUs (AMD EPYC), summing to 12 min.", "r²SCAN single point with band energies, 3 runs (34 atoms, 98 k-points, bands at 72 k-points, spin-polarised): 69 to 76 s each on 16 vCPUs (AMD EPYC), summing to 3.7 min.", "Together these used 4.3 vCPU-hours."]}}